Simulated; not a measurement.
{"material": "amorphous Hf₀.₈Y₀.₂O₁.₉ on GaN", "family": "amorphous insulators on GaN and silicon carbide", "design": {"channel": "GaN", "host": "Hf", "guest": "Y", "share": 0.2, "nitrogen": 0}, "what": "one cell of amorphous Hf₀.₈Y₀.₂O₁.₉", "formula": "Hf24Y6O57", "method": "Quenched from the melt with the learned potential PET-MAD, which also gave the vibrations, and relaxed with its cell in r²SCAN (our DFT code). The gap with vibrations is from one snapshot, so its difference from the gap at rest is noisy. A gap is at Γ. It passes over one filled level for every 20 anions, and up to as many empty ones that are spread over fewer than ten atoms. The optical permittivity is from r²SCAN in VASP.", "check_against_measurements": {"summary": "Barriers for holes were compared with 18 photoemission values from three groups, mostly of simple oxides on GaN. A change of insulator within one group's values was 0.63 eV off, against 1.03 eV for predicting no change, but among the metal oxides alone it was hardly better than predicting no change. Barriers for electrons failed the same check (1.6 eV off, no better than no change), and oxynitrides, the interface's own dipole and the other properties are unchecked.", "properties": {"barrier for holes": {"bar": "missed, with an error in a change of 0.63 eV, where 0.5 was allowed and predicting no change gives 1.03", "least_change_taken_as_resolved": "0.65 eV"}}, "failed": {"barrier for electrons": "an error in a change of 1.63 eV, against a bar of 0.50 and 1.60 for predicting no change"}}, "known_limit": "Against 12 measured cases on GaN and SiC, ten of this method's conduction edges were within about 0.8 eV, as often high as low. MgO's was about 3 eV too low, and that of an oxide of Al and Ti 1.5 eV too high. So a change in the barrier for electrons between insulators was no better than predicting none.", "caveats": ["By our own rule, a cell is partly crystallised if its cations' strongest Bragg peak is over half a perfect crystal's. Glassy ones have 0.15 to 0.4 of it, and some lie between.", "The hybrid's gaps of these glasses can miss those of real films by about 2 eV either way. Silica's is 9.9 eV against a measured 8.9 (Afanas'ev and Stesmans, 2000), and MgO's barriers on GaN are 2.3 eV for holes and 0.1 for electrons, against a measured 1.2 and 2.8 (Supardan and colleagues, 2019)."], "quench_ps": 14.4, "partly_crystallised": true, "density_g_cm3": 8.014, "optical_permittivity_zz": 3.833, "gap_ev": {"r2scan": 4.673, "hse06": 5.712, "dielectric_dependent_pbe0": 6.562, "dielectric_dependent_pbe0_with_vibrations": 6.389}, "cations": {"Hf": {"anions_around": 6.042, "median_bond_angstrom": 2.083}, "Y": {"anions_around": 6.667, "median_bond_angstrom": 2.287}}, "largest_force_left_ev_angstrom": 0.036, "structure_from_learned_potential": {"lattice_angstrom": [[10.58, 0.0, 0.0], [0.0, 10.58, 0.0], [0.0, 0.0, 10.58]], "sites_fractional": [["O", 0.2761, 0.6387, 0.6353], ["O", 0.0726, 0.4082, 0.4989], ["Hf", 0.2231, 0.4297, 0.3724], ["O", 0.8786, 0.6184, 0.1225], ["Hf", 0.8756, 0.0582, 0.2184], ["O", 0.9917, 0.0574, 0.0702], ["Hf", 0.4938, 0.5651, 0.2283], ["O", 0.114, 0.3854, 0.7809], ["O", 0.8507, 0.3192, 0.5282], ["Hf", 0.9255, 0.6758, 0.2968], ["O", 0.8184, 0.7766, 0.4322], ["O", 0.5822, 0.4818, 0.6372], ["Hf", 0.5133, 0.268, 0.2075], ["O", 0.3364, 0.6115, 0.3643], ["Hf", 0.968, 0.4321, 0.6644], ["O", 0.4731, 0.1304, 0.0697], ["O", 0.9533, 0.5817, 0.7913], ["O", 0.8546, 0.9295, 0.6518], ["O", 0.4952, 0.7491, 0.5508], ["O", 0.5776, 0.5736, 0.4053], ["O", 0.8955, 0.2856, 0.7591], ["O", 0.8856, 0.7976, 0.9111], ["O", 0.9568, 0.3865, 0.0196], ["O", 0.1024, 0.5677, 0.2728], ["O", 0.3212, 0.8966, 0.273], ["Hf", 0.6651, 0.1013, 0.9574], ["Hf", 0.9763, 0.926, 0.4938], ["Y", 0.0181, 0.217, 0.9203], ["Hf", 0.8651, 0.7334, 0.7131], ["O", 0.3464, 0.4025, 0.5083], ["O", 0.9949, 0.1142, 0.5737], ["O", 0.4558, 0.4545, 0.8488], ["Hf", 0.3067, 0.7265, 0.959], ["O", 0.0656, 0.7957, 0.3549], ["O", 0.629, 0.7093, 0.2191], ["O", 0.1789, 0.248, 0.3504], ["Y", 0.2475, 0.0548, 0.3832], ["Hf", 0.2016, 0.8036, 0.6651], ["Y", 0.3218, 0.0712, 0.8788], ["O", 0.5485, 0.0371, 0.8136], ["Hf", 0.4711, 0.9606, 0.1588], ["Hf", 0.7427, 0.7617, 0.0649], ["O", 0.0368, 0.0465, 0.3403], ["O", 0.8279, 0.5129, 0.3402], ["O", 0.6018, 0.948, 0.5427], ["O", 0.3518, 0.908, 0.0142], ["O", 0.378, 0.3953, 0.2389], ["O", 0.3753, 0.6781, 0.1327], ["Hf", 0.2764, 0.3804, 0.8665], ["O", 0.2341, 0.5475, 0.961], ["O", 0.6611, 0.1767, 0.6041], ["Hf", 0.9961, 0.2371, 0.4234], ["O", 0.4552, 0.7235, 0.8369], ["O", 0.7156, 0.1504, 0.1454], ["Hf", 0.2172, 0.7322, 0.258], ["O", 0.6248, 0.9119, 0.0411], ["O", 0.6827, 0.6092, 0.9666], ["O", 0.8665, 0.8577, 0.1841], ["O", 0.0211, 0.7653, 0.6074], ["O", 0.1322, 0.7693, 0.0856], ["O", 0.6749, 0.7443, 0.7327], ["O", 0.8105, 0.0561, 0.4084], ["O", 0.8283, 0.078, 0.8653], ["Hf", 0.0361, 0.9008, 0.9699], ["O", 0.6276, 0.2919, 0.3686], ["Y", 0.5392, 0.2863, 0.7319], ["O", 0.6016, 0.4292, 0.1496], ["Hf", 0.6307, 0.7863, 0.4136], ["O", 0.3455, 0.9206, 0.7181], ["Y", 0.0284, 0.5708, 0.9777], ["O", 0.2248, 0.2428, 0.9764], ["O", 0.6023, 0.9363, 0.3036], ["O", 0.1157, 0.026, 0.8571], ["O", 0.1529, 0.7774, 0.8497], ["Hf", 0.5833, 0.588, 0.8173], ["Hf", 0.8322, 0.1241, 0.6767], ["Y", 0.8111, 0.4016, 0.1553], ["Hf", 0.4225, 0.5691, 0.5423], ["O", 0.1717, 0.9392, 0.5314], ["Hf", 0.6285, 0.0988, 0.4277], ["O", 0.9113, 0.2515, 0.2587], ["O", 0.351, 0.2357, 0.7578], ["O", 0.644, 0.2728, 0.901], ["O", 0.8243, 0.5614, 0.6007], ["Hf", 0.5292, 0.8778, 0.7055], ["O", 0.4502, 0.1185, 0.321], ["Hf", 0.7205, 0.4494, 0.4822]]}, "structure_after_r2scan": {"lattice_angstrom": [[10.646, 0.077, 0.083], [0.077, 10.406, -0.069], [0.083, -0.069, 10.718]], "sites_fractional": [["O", 0.2759, 0.6457, 0.6324], ["O", 0.0745, 0.4104, 0.5033], ["Hf", 0.2247, 0.4305, 0.377], ["O", 0.881, 0.6146, 0.1205], ["Hf", 0.8794, 0.0604, 0.2169], ["O", 0.9946, 0.0586, 0.0679], ["Hf", 0.4951, 0.567, 0.2312], ["O", 0.1113, 0.3991, 0.787], ["O", 0.8525, 0.3204, 0.5311], ["Hf", 0.9281, 0.6727, 0.293], ["O", 0.8195, 0.7775, 0.4273], ["O", 0.5825, 0.4827, 0.6357], ["Hf", 0.5147, 0.2678, 0.2133], ["O", 0.3375, 0.615, 0.3667], ["Hf", 0.9666, 0.435, 0.6649], ["O", 0.4781, 0.1305, 0.076], ["O", 0.9404, 0.5816, 0.7939], ["O", 0.8487, 0.9305, 0.6476], ["O", 0.4955, 0.7529, 0.5483], ["O", 0.5792, 0.575, 0.4052], ["O", 0.9, 0.2864, 0.758], ["O", 0.8839, 0.7996, 0.9126], ["O", 0.9548, 0.3801, 0.0189], ["O", 0.1053, 0.5646, 0.2755], ["O", 0.3207, 0.8968, 0.2713], ["Hf", 0.6651, 0.1038, 0.9556], ["Hf", 0.9763, 0.9234, 0.4914], ["Y", 0.0168, 0.2119, 0.9158], ["Hf", 0.8609, 0.7359, 0.7132], ["O", 0.3483, 0.4028, 0.5092], ["O", 0.9915, 0.1128, 0.5705], ["O", 0.4494, 0.4573, 0.843], ["Hf", 0.3069, 0.722, 0.9619], ["O", 0.0645, 0.7953, 0.3536], ["O", 0.6304, 0.7097, 0.2184], ["O", 0.1801, 0.2481, 0.3513], ["Y", 0.2493, 0.0537, 0.3866], ["Hf", 0.1965, 0.8095, 0.6718], ["Y", 0.3211, 0.0674, 0.879], ["O", 0.5471, 0.0374, 0.8148], ["Hf", 0.4719, 0.9568, 0.1575], ["Hf", 0.7451, 0.7595, 0.0645], ["O", 0.0381, 0.0465, 0.34], ["O", 0.8286, 0.5127, 0.3399], ["O", 0.6054, 0.9493, 0.5433], ["O", 0.3529, 0.9073, 0.0155], ["O", 0.3793, 0.3968, 0.2434], ["O", 0.3781, 0.6774, 0.1328], ["Hf", 0.2733, 0.379, 0.8661], ["O", 0.2343, 0.5423, 0.9715], ["O", 0.6619, 0.1812, 0.6021], ["Hf", 0.9973, 0.238, 0.4232], ["O", 0.453, 0.7232, 0.8365], ["O", 0.7259, 0.1574, 0.1366], ["Hf", 0.2179, 0.7306, 0.258], ["O", 0.6267, 0.912, 0.0415], ["O", 0.6792, 0.6095, 0.9667], ["O", 0.8694, 0.8583, 0.1803], ["O", 0.0199, 0.766, 0.6114], ["O", 0.1341, 0.7683, 0.0885], ["O", 0.6712, 0.744, 0.7341], ["O", 0.809, 0.0557, 0.4023], ["O", 0.827, 0.0793, 0.8623], ["Hf", 0.036, 0.8951, 0.9728], ["O", 0.6329, 0.2944, 0.3684], ["Y", 0.5343, 0.2848, 0.7304], ["O", 0.6015, 0.4288, 0.1511], ["Hf", 0.6331, 0.7874, 0.4122], ["O", 0.3446, 0.9215, 0.7182], ["Y", 0.0283, 0.5634, 0.9707], ["O", 0.2209, 0.2384, 0.9722], ["O", 0.6007, 0.9378, 0.3038], ["O", 0.1158, 0.0143, 0.8536], ["O", 0.1537, 0.7657, 0.8546], ["Hf", 0.5833, 0.5862, 0.8181], ["Hf", 0.83, 0.1268, 0.6752], ["Y", 0.8104, 0.3968, 0.1558], ["Hf", 0.4237, 0.5718, 0.5422], ["O", 0.1712, 0.9372, 0.5311], ["Hf", 0.6287, 0.0998, 0.4289], ["O", 0.9145, 0.2539, 0.2623], ["O", 0.3472, 0.2323, 0.7564], ["O", 0.6405, 0.2756, 0.895], ["O", 0.8239, 0.5659, 0.5988], ["Hf", 0.5279, 0.8776, 0.7028], ["O", 0.451, 0.1232, 0.3284], ["Hf", 0.7217, 0.45, 0.4818]]}, "run_times": ["r²SCAN and HSE06 on the channel's crystal in our DFT code (4 atoms): 11 s on 16 vCPUs (Intel Xeon).", "melt, quench and vibrations of the glass with PET-MAD, 6 runs (87 atoms): 1,227 to 1,283 s each on 4 vCPUs (AMD EPYC).", "r²SCAN relaxation of the glass in our DFT code, 6 runs (87 atoms): 89 to 566 s each on 16 vCPUs (AMD EPYC, Intel Xeon).", "levels of the glass in our DFT code, once with HSE06 and twice with dielectric-dependent PBE0, 6 runs (87 atoms): 328 to 394 s each on 16 vCPUs (AMD EPYC).", "melt and quench of the insulator on the channel with PET-MAD, 10 runs (293 atoms): 897 to 1,518 s each on 16 vCPUs (AMD EPYC, Intel Xeon).", "r²SCAN relaxation of the stack in our DFT code, 10 runs (383 atoms): 543 to 1,703 s each on 16 vCPUs (Intel Xeon)."]}